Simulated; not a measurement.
{"formula": "BaTiV2O8", "space_group": "P-3m1", "property": "electronic permittivity and Born charges", "method": {"name": "HSE06 perturbation theory, with the ions held, on the structure from r²SCAN", "program": "dft", "known_error": "In our tests of HSE06 on 19 crystals without moments, the electronic permittivity was typically 2% from the measured one, and at worst 35% too low."}, "notes": ["The indices and the reflectance, at normal incidence, hold well below the gap and above the vibrations, and the polarisability is by Clausius and Mossotti's relation. A single permittivity is a mean over directions, and the single index and the reflectance follow from the mean electronic permittivity. The principal indices are listed lowest first, and the birefringence is their spread.", "Tensors have x along a and y in the plane of a and b, and a Born tensor is that of the atom at its site's listed position, with a row for each direction of the field. An element's sites are numbered in the structure's order.", "The structure's stability wasn't tested in HSE06.", "The remaining notes are on the crystal's structure and ground state.", "In our tests on thirteen oxides of pentavalent V, the gap in r²SCAN was from 13% narrower than the measured one to 30% wider, and more often wider."], "values": {"electronic_permittivity": 3.94, "refractive_index": 1.98, "principal_refractive_indices": [1.913, 2.02, 2.02], "birefringence": 0.106, "reflectance_below_the_gap": 0.109, "electronic_polarisability_Å3_per_formula_unit": 22.1, "electronic_permittivity_tensor": [[4.08, 0, 0], [0, 4.08, 0], [0, 0, 3.66]], "born_charges_e": [{"site": "Ba", "mean": 2.75, "tensor": [[2.53, 0, 0], [0, 2.53, 0], [0, 0, 3.18]]}, {"site": "Ti", "mean": 7.62, "tensor": [[8.04, 0, 0], [0, 8.04, 0], [0, 0, 6.77]]}, {"site": "V", "mean": 4.65, "tensor": [[5.11, 0, 0], [0, 5.11, 0], [0, 0, 3.71]]}, {"site": "O1", "mean": -1.6, "tensor": [[-0.93, 0, 0], [0, -0.93, 0], [0, 0, -2.94]]}, {"site": "O2", "mean": -2.74, "tensor": [[-4.26, 1.9, 1.68], [1.9, -2.06, -0.97], [1.21, -0.7, -1.92]]}]}, "structure": {"cell": {"a": 5.505, "c": 7.115}, "sites": [["Ba", "1a", 0, 0, 0], ["Ti", "1b", 0, 0, 0.5], ["V", "2d", "1/3", "2/3", 0.2603], ["O", "2d", "1/3", "2/3", 0.029], ["O", "6i", 0.1607, 0.8393, 0.3331]], "relaxed_in": "r²SCAN", "starting_structure": "a calculated one, made by putting other elements into a structure from the Materials Project or the Crystallography Open Database and relaxing it with the learned potential PET-OMat"}, "ground_state": {"method": "r²SCAN", "program": "dft", "energy_above_hull_meV_per_atom": 0, "magnetic_order": "none"}, "run_times": {"this_property": ["HSE06 single point (12 atoms, 36 k-points): 10 s on 16 vCPUs (AMD EPYC).", "HSE06 DFPT permittivity and Born charges with their ground state (12 atoms, 36 k-points, further k-points of its own for the field's response): 39 s on 16 vCPUs (AMD EPYC).", "Together these used 13 vCPU-minutes."]}}